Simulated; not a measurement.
{"formula": "Ge4Se3S", "space_group": "P-1", "property": "a dopant's or impurity's charge states, levels and formation energy", "of": {"defect": "Te on S's site"}, "series": ["Guests on S's site in Ge4Se3S (P-1)", "Te on S's site in different crystals"], "results": {"r²SCAN+rVV10": {"method": {"name": "r²SCAN+rVV10 supercell at one k-point, searched from several starting structures in PBEsol, corrected for its size, and set against HSE06's band edges, with the energies of the states that are stable or nearly so from a larger supercell of 144 atoms at four k-points", "program": "VASP 6.6.1 for the supercells and the alignment of the band edges, and our DFT code for the host's permittivities, gap in HSE06 and competing phases, with our own scripts for the search, the relaxations and the size correction", "known_error": "As it's run here, against 16 measured levels of s and p elements on a site (12 in Si or Ge), this method was 0.09 eV off on average, or 7% of the gap (34% at worst), where guessing mid-gap is 31% off. That passed our mark. It gave no value for 2 more. The tests of the method as it's run here weren't blind: the calculation, and our rules for which values count, were refined after results on those cases had been seen, though nothing was fitted to them. Formation energies were checked only for 8 interstitial 3d metals in Si, and were 0.43 eV (16%) from measured ones on average, and mostly too low.", "formation_energies": "They are VASP's, all raised by 0.02 eV, which is our DFT code's difference from it on single points at a charge of 0, each with its own elements. That is because VASP's PAW files here are lighter."}, "values": {"host_band_gap_in_HSE06_eV": 1.46, "stable_charges": [0], "transition_levels": [], "formation_energy_with_fermi_level_at_valence_band_top_eV": {"0": 0.19}, "formation_energy_with_fermi_level_in_mid_gap_eV": 0.19, "growth_for_these_energies": {"favours_the_defect": "most", "chemical_potentials_from_elements_at_0_K_eV": {"Te": -0.13, "S": -0.6}, "in_equilibrium_with": ["the phases into which the crystal would decompose, in its place", "elemental Ge", "solid GeTe from Alexandria", "solid GeS₂ from the Materials Project"]}}, "bader_charges": {"method": "Bader's partition of r²SCAN+rVV10's density in our DFT code, on VASP's structures and spins, in units of e. They are usually much smaller than formal charges.", "by_the_cell's_charge": {"0": {"guest": -0.39, "atom_that_it_replaces": -0.86, "nearest_neighbours": [{"element": "Ge", "count": 4, "mean_charge": 0.64, "in_the_perfect_crystal": 0.74}]}}}, "second_code": {"method": "Our DFT code repeated the stable states in r²SCAN+rVV10 as single points on VASP's structures and spins, with its own PAW files and its own energies of the elements. It then searched each for a lower electronic state, with the spin free and the atoms held. The structures, the band edges, any change in a larger supercell and any hydrogen-like estimate are taken from the first calculation, so those aren't checked.", "formation_energy_from_the_elements_in_mid_gap": {"VASP_eV": 0.63, "dft_eV": 0.65, "difference_as_percent": 3.0}, "search_by_charge": {"0": "It found no state more than 0.05 eV lower."}}}, "HSE06": {"method": {"name": "HSE06 supercell at one k-point, with the atoms relaxed from where r²SCAN+rVV10 left them after a search in PBEsol, and corrected for its size, with r²SCAN+rVV10's changes of energy in a larger supercell of 144 atoms at four k-points", "program": "Our DFT code, after the semilocal runs in VASP 6.6.1, with our own scripts for the search, the relaxations and the size correction", "known_error": "As it's run here, against 18 measured levels of s and p elements on a site (13 in Si or Ge), this method was 0.08 eV off on average, or 9% of the gap (36% at worst), and mostly too high, where guessing mid-gap is 32% off. That passed our mark. The tests of the method as it's run here weren't blind: the calculation, and our rules for which values count, were refined after results on those cases had been seen, though nothing was fitted to them."}, "values": {"host_band_gap_eV": 1.47, "stable_charges": [0], "transition_levels": []}, "second_code": {"method": "For a random sample, VASP repeated this study in HSE06 with its own PAW files, from the same structures of r²SCAN's, which it relaxed. It shares the host's gap, the step from the supercell's k-point to the valence-band top, the permittivity and r²SCAN's changes in a larger supercell. It tried only the spins that r²SCAN had, and made no search for a lower state.", "formation_energy_from_the_elements_in_mid_gap": {"dft_eV": 0.56, "VASP_eV": 0.5, "difference_as_percent": -10.8}, "result": "Neither code has a settled deep level."}}, "DD-RSH-CAM": {"method": {"name": "DD-RSH-CAM supercell at one k-point, with the atoms relaxed from where r²SCAN+rVV10 left them after a search in PBEsol, and corrected for its size, with r²SCAN+rVV10's changes of energy in a larger supercell of 144 atoms at four k-points", "program": "Our DFT code, after the semilocal runs in VASP 6.6.1, with our own scripts for the search, the relaxations and the size correction", "known_error": "As it's run here, against 16 measured levels of s and p elements on a site (13 in Si or Ge), this method was 0.10 eV off on average, or 10% of the gap (42% at worst), and mostly too high, where guessing mid-gap is 31% off. That passed our mark. It gave no value for 2 more. The tests of the method as it's run here weren't blind: the calculation, and our rules for which values count, were refined after results on those cases had been seen, though nothing was fitted to them."}, "values": {"host_band_gap_eV": 1.41, "stable_charges": [0], "transition_levels": []}, "second_code": {"method": "For a random sample, VASP repeated this study in DD-RSH-CAM with its own PAW files, from the same structures of r²SCAN's, which it relaxed. It shares the host's gap, the step from the supercell's k-point to the valence-band top, the permittivity and r²SCAN's changes in a larger supercell. It tried only the spins that r²SCAN had, and made no search for a lower state.", "result": "Neither code has a settled deep level."}}}, "agreement": "The functionals r²SCAN+rVV10, HSE06 and DD-RSH-CAM agree that this defect stays neutral, with no donor or acceptor level. These results aren't independent: the hybrids start from r²SCAN+rVV10's structures and spins, or from each other's, and try no other charge, and r²SCAN+rVV10 takes HSE06's band edges.", "formation_energy_from_the_elements_in_mid_gap": {"about": "The guest comes from its element at 0 K, and any atom that it replaces returns to its own, so no compound limits their chemical potentials. The Fermi level is in the middle of HSE06's gap, and each method has its own lowest charge there. The elements have r²SCAN's structures and magnetic orders in each method, but for weak moments and moves worth under 0.05 eV, and any change that r²SCAN found in a larger supercell is added in each. Unless it's noted otherwise, the r²SCAN and rev-vdW-DF2 values are VASP's, shifted by our DFT code's difference from it on single points in r²SCAN. The HSE06 value comes from the same code and supercells as its levels, with no dispersion forces. The rev-vdW-DF2 value comes from single points in VASP on r²SCAN's structures and spins, at each charge within 0.5 eV of the lowest in r²SCAN. HSE06's and rev-vdW-DF2's formation energies haven't been checked against measurements.", "r²SCAN+rVV10": {"program": "VASP, shifted towards our DFT code", "charge": 0, "energy_eV": 0.65}, "HSE06": {"program": "our DFT code", "charge": 0, "energy_eV": 0.56, "by_charge_with_fermi_level_at_valence_band_top_eV": {"0": 0.56}}, "rev-vdW-DF2": {"program": "VASP, shifted towards our DFT code", "charge": 0, "energy_eV": 0.65}, "agreement": {"on_the_sign": "they agree", "spread_eV": 0.09, "spread_as_percent_of_the_mean_size": 15}}, "explaining_quantities": {"about": "These are for the first supercell, and the charges that came out stable, except those whose energy is only an estimate. Each functional relaxes from the last one's structure, and stops once it's predicted to gain under 8 meV more (16 in r²SCAN, after its first step), so distances may be a few hundredths of an Å off its own minimum, or still the last one's. One k-point can split bonds that should be equal, by as much as 6% for a soft centre in a narrow gap, and so a splitting of that size doesn't show a real distortion. A guest's move off its site may be false too. Orbitals are Kohn–Sham ones at the supercell's one k-point, which misses the band edges, and count from that functional's own valence-band top with no correction for the cell's charge, so they aren't transition levels. The nearest atoms needn't all be bonded.", "host_band_edges_on_r²SCAN+rVV10's_structure_with_the_mean_potentials_aligned": {"r²SCAN+rVV10": {"valence_band_top_eV": 0.0, "conduction_band_bottom_eV": 1.1}, "HSE06": {"valence_band_top_eV": -0.16, "conduction_band_bottom_eV": 1.3}}, "host_static_permittivity_in_r²SCAN_principal_values": [17.0, 17.6, 21.9], "r²SCAN+rVV10": {"moments_and_shares": "within VASP's atomic spheres", "nearest_atoms_of_the_replaced_atom_Å": {"Ge": [2.44, 2.44, 2.45]}, "by_charge": {"0": {"no_atom_moved_in_this_functional": true, "nearest_atoms_Å": {"Ge": [2.73, 2.73, 2.77, 3.33]}, "guest_off_its_site_Å": 0.14, "largest_move_of_a_host_atom_Å": 0.29, "the_cell's_moment_μB": 0, "highest_filled_orbital": {"eV": -0.11, "percent_on_the_guest": 4}, "lowest_empty_orbital": {"eV": 1.2, "percent_on_the_guest": 1}}}}, "HSE06": {"moments_and_shares": "Hirshfeld's and Voronoi's, in our DFT code", "nearest_atoms_of_the_replaced_atom_Å": {"Ge": [2.43, 2.43, 2.43]}, "by_charge": {"0": {"nearest_atoms_Å": {"Ge": [2.71, 2.71, 2.77, 3.31]}, "guest_off_its_site_Å": 0.17, "largest_move_of_a_host_atom_Å": 0.25, "the_cell's_moment_μB": 0, "highest_filled_orbital": {"eV": -0.1, "percent_on_the_guest": 4}, "lowest_empty_orbital": {"eV": 1.57, "percent_on_the_guest": 1}}}}, "DD-RSH-CAM": {"moments_and_shares": "Hirshfeld's and Voronoi's, in our DFT code", "nearest_atoms_of_the_replaced_atom_Å": {"Ge": [2.43, 2.44, 2.44]}, "by_charge": {"0": {"nearest_atoms_Å": {"Ge": [2.72, 2.73, 2.78, 3.3]}, "guest_off_its_site_Å": 0.17, "largest_move_of_a_host_atom_Å": 0.27, "the_cell's_moment_μB": 0, "highest_filled_orbital": {"eV": -0.09, "percent_on_the_guest": 4}, "lowest_empty_orbital": {"eV": 1.52, "percent_on_the_guest": 1}}}}}, "structure": {"host": {"relaxed_in": "r²SCAN+rVV10", "relaxed_by": "our DFT code", "cell": {"a": 5.879, "b": 5.879, "c": 11.485, "alpha": 101.76, "beta": 102.22, "gamma": 100.71}, "sites": [["Ge", "2i", 0.1277, 0.246, 0.1248], ["Ge", "2i", 0.2418, 0.616, 0.6208], ["Ge", "2i", 0.2437, 0.8702, 0.3798], ["Ge", "2i", 0.3627, 0.2547, 0.8678], ["Se", "2i", 0.2075, 0.697, 0.1512], ["Se", "2i", 0.2975, 0.8064, 0.8498], ["Se", "2i", 0.3033, 0.2989, 0.3545], ["S", "2i", 0.1889, 0.2112, 0.6502]], "starting_structure": "an ordered model of a disordered alloy, made by putting other elements into a structure from the Materials Project or the Crystallography Open Database and relaxing it with the learned potential PET-OMat"}, "defect_in_r²SCAN+rVV10": {"supercell_vectors_Å": [[-11.759, 0.017, -0.021], [3.539, -2.952, -10.849], [-3.71, -11.548, 0.007]], "the_16_nearest_atoms_from_the_guest_by_charge_Å": {"0": [["Ge", -0.12, 2.72, -0.26], ["Ge", -2.69, -0.37, -0.27], ["Ge", 0.48, -0.37, 2.7], ["Ge", 1.3, -1.1, -2.86], ["Ge", 0.94, -3.28, -0.2], ["Ge", 3.41, -0.3, -0.21], ["Se", 1.25, 1.43, -3.2], ["S", -1.09, -1.5, -3.23], ["Se", 0.53, -2.89, 2.32], ["Se", -3.01, 0.06, 2.24], ["Se", 2.96, 0.05, 2.31], ["Se", -0.57, 2.99, 2.24], ["Se", -2.47, -2.87, 0.06], ["Se", 2.4, 2.96, 0.06], ["Ge", -2.11, 1.86, -2.86], ["Se", 3.45, -2.84, 0.06]]}}}, "notes": {"on all the methods": ["Charges from +2 to −2 were calculated, in a supercell of 64 atoms whose images lie 11.8 Å apart. There, at one mean-value k-point, away from Γ, VASP relaxed 29 defect structures with PBEsol, and then, with r²SCAN+rVV10, the best at each charge that the defect held. A relaxation stops, often at its first step in the second functional, once it is predicted to gain under 4 meV more in the first or 8 meV in the second (16 after its first step), and that gain is counted. One that runs out of steps may have up to 50 meV left. The size correction (after Kumagai and Oba) uses a static permittivity of 17 to 22 by axis. Of the structures in PBEsol, 4 began from random distortions, at a charge of 0. Where PBEsol left other forms near the best there, the lowest few were relaxed in r²SCAN+rVV10 too. That stage found no clearly lower state that is counted.", "An electron that might trap itself beside it wasn't sought.", "Only the nearest neighbours are listed, so longer bonds may be left out.", "Every value leaves out spin–orbit coupling, which in r²SCAN+rVV10 hardly changes the host's gap.", "The host was relaxed with its symmetry kept. On a coarser k-mesh that both codes took, VASP's gap with the supercell's PAW files differs from our DFT code's in HSE06 by −0.006 eV (−0.4%), and in DD-RSH-CAM by +0.026 eV (+1.8%).", "DD-RSH-CAM's share of exact exchange comes from the electronic permittivity in r²SCAN, and wasn't made self-consistent. Fitted to the screening in the random-phase approximation on r²SCAN's bands, its inverse range is 1.24 Å⁻¹.", "The search can still miss a lower structure. In 91 settled defects of a random sample, twelve further random starting structures at each charge that they held lowered the least energy at some Fermi level by over 0.1 eV in 11, in r²SCAN's first supercell. The median of those falls was 0.4 eV (17% of the gap), and the largest 1.9 eV. Counting unstable charges too, 27 of 424 states fell by over 0.1 eV. This record's values include no such further random structures.", "To scale any error here, 0.1 eV is 6.9% of this crystal's gap in HSE06. The tests and other runs of ours that the methods' notes cite mostly used earlier builds of the programs."], "on r²SCAN+rVV10": ["Aligned by the mean electrostatic potential, HSE06's valence-band top lies 0.16 eV below r²SCAN+rVV10's, and its conduction-band bottom 0.19 eV above r²SCAN+rVV10's, whose gap is 1.10 eV with the supercell's settings. Unless it is said below, a deep level stays put while those edges move, so its depth changes by that edge's shift.", "With r²SCAN+rVV10, VASP also relaxed the states that are stable or nearly so in a larger supercell, of 144 atoms whose images lie 15.6 Å apart, and corrected them likewise. That changed their energies by 0.00 eV at 0. In that cell they and the perfect crystal were last relaxed with four k-points in place of one, which by itself changed their energies by up to 0.02 eV. The results include those changes, while the structures are the first cell's. Any other charge takes the change of the nearest one that was repeated. Counting from the valence-band top, the first cell alone gave no level in the gap.", "The defect is neutral at every Fermi level, with no level in the gap.", "At a charge of 0, it has 4 Ge at 2.73 to 3.33 Å, where S had 4 Ge at 2.43 to 3.45 Å.", "These energies put the crystal 31 meV per atom above its competing phases of other formulas, so it is taken as level with them, which narrows the chemical potentials' range or fixes them.", "The chemical potentials rest on energies at 0 K in r²SCAN+rVV10, by our DFT code, of the elements, the host and any competing phases, each relaxed within its symmetry and searched for lower magnetic states in small cells. Those phases were picked from lists of known and predicted crystals by earlier calculations and learned potentials' estimates, so one may have been missed. Unmeasured cells that seem to be only the host with a little of the guest weren't counted."], "on HSE06": ["Our DFT code then relaxed the perfect cell and one of the defect's structures in HSE06, on the same lattice but without dispersion forces. The perfect cell's atoms moved by up to 0.02 Å, which gained 0.02 eV, and the defect's structures were given the same moves beforehand. The valence-band top and the gap of 1.47 eV are HSE06's by our DFT code for the crystal's own cell, whose atoms were relaxed likewise, but on a k-mesh and with its symmetry kept. That widened the gap by 0.01 eV.", "At each structure's end our DFT code searched for a lower electronic state, with the net spin free. The atoms were held in that search, so it can miss a state that is lower only once they have moved. For the states that count it found none more than 0.03 eV lower.", "With r²SCAN+rVV10, VASP also relaxed the states that are stable or nearly so in a larger supercell, of 144 atoms whose images lie 15.6 Å apart, and corrected them likewise. That changed their energies by 0.00 eV at 0. In that cell they and the perfect crystal were last relaxed with four k-points in place of one, which by itself changed their energies by up to 0.02 eV. HSE06 wasn't run in that cell, and its energies at those charges are given the same changes. Any other charge takes the change of the nearest one that was repeated.", "The defect is neutral at every Fermi level, with no level found in the gap. No positive state was found to be stable in the gap. No negative state was found to be stable in the gap.", "Counting from the valence-band top, the study from r²SCAN+rVV10's energies, in HSE06's gap of 1.46 eV on r²SCAN's structure, has no level in the gap.", "At a charge of 0, it has 4 Ge at 2.71 to 3.31 Å, where S had 4 Ge at 2.42 to 3.46 Å.", "The defect's own relaxation in HSE06 gained 0.01 eV at 0."], "on DD-RSH-CAM": ["Our DFT code then relaxed the perfect cell and one of the defect's structures in DD-RSH-CAM, on the same lattice but without dispersion forces. The perfect cell's atoms moved by up to 0.02 Å, which gained 0.01 eV, and the defect's structures were given the same moves beforehand. The valence-band top and the gap of 1.41 eV are DD-RSH-CAM's by our DFT code for the crystal's own cell, whose atoms were relaxed likewise, but on a k-mesh and with its symmetry kept. That hardly changed the gap. DD-RSH-CAM's share of exact exchange falls from 100% at short range to 8% at long range, which is the inverse of the crystal's electronic permittivity, and is half way between at 0.4 Å.", "At each structure's end our DFT code searched for a lower electronic state, with the net spin free. The atoms were held in that search, so it can miss a state that is lower only once they have moved. For the states that count it found none more than 0.03 eV lower.", "With r²SCAN+rVV10, VASP also relaxed the states that are stable or nearly so in a larger supercell, of 144 atoms whose images lie 15.6 Å apart, and corrected them likewise. That changed their energies by 0.00 eV at 0. In that cell they and the perfect crystal were last relaxed with four k-points in place of one, which by itself changed their energies by up to 0.02 eV. DD-RSH-CAM wasn't run in that cell, and its energies at those charges are given the same changes. Any other charge takes the change of the nearest one that was repeated.", "The defect is neutral at every Fermi level, with no level found in the gap. No positive state was found to be stable in the gap. No negative state was found to be stable in the gap.", "Counting from the valence-band top, the study from r²SCAN+rVV10's energies, in HSE06's gap of 1.5 eV, has no level in the gap.", "At a charge of 0, it has 4 Ge at 2.72 to 3.30 Å, where S had 4 Ge at 2.43 to 3.45 Å.", "The defect's own relaxation in DD-RSH-CAM gained 0.01 eV at 0."]}, "run_times": ["HSE06 single point, with a search for lower states, in our DFT code (64 atoms): 206 s on 8 vCPUs (AMD EPYC).", "HSE06 relaxation, with a search for lower states, in our DFT code, 2 runs (64 atoms): 131 to 305 s each on 8 vCPUs (AMD EPYC).", "HSE06 band edges of the host in our DFT code (16 atoms): 18 s on 16 vCPUs (AMD EPYC).", "HSE06 relaxation of the host's own cell in our DFT code (16 atoms): 236 s on 8 vCPUs (Intel Xeon).", "HSE06 band edges of the host in our DFT code (16 atoms): 35 s on 8 vCPUs (AMD EPYC).", "DD-RSH-CAM single point, with a search for lower states, in our DFT code (64 atoms): 311 s on 8 vCPUs (AMD EPYC).", "DD-RSH-CAM relaxation, with a search for lower states, in our DFT code, 2 runs (64 atoms): 286 to 361 s each on 8 vCPUs (AMD EPYC).", "DD-RSH-CAM band edges of the host in our DFT code (16 atoms): 32 s on 16 vCPUs (AMD EPYC).", "DD-RSH-CAM relaxation of the host's own cell in our DFT code (16 atoms): 495 s on 8 vCPUs (Intel Xeon).", "DD-RSH-CAM band edges of the host in our DFT code (16 atoms): 177 s on 8 vCPUs (Intel Xeon).", "HSE06 single point of a reference in our DFT code, 2 runs (3 to 32 atoms): 22 to 44 s each on 8 vCPUs (AMD EPYC).", "r²SCAN+rVV10 single point, with a search for lower states, in our DFT code, 2 runs (64 atoms): 57 to 227 s each on 8 vCPUs (AMD EPYC, Intel Xeon).", "r²SCAN+rVV10 single point of a reference in our DFT code, 2 runs (3 to 32 atoms): 9 to 18 s each on 8 vCPUs (Intel Xeon)."]}